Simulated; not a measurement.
{"formula": "C3S8", "space_group": "P-1", "property": "electric field gradients and quadrupole couplings", "method": {"name": "r²SCAN+rVV10", "program": "dft", "known_error": "In our tests on 74 crystals, 83 quadrupole couplings of various elements lay typically 10% from the measured ones, and within 25% four times in five, though small ones can be far off."}, "notes": ["The gradients are for atoms at rest. Vzz is the tensor's principal value of largest size. A coupling is the size of eQVzz/h, for the isotope's tabulated quadrupole moment Q (Stone, IAEA, INDC(NDS)-0833, 2021). A site's number counts its element's sites in the structure's order."], "caution": "Some of these results are doubtful; see the notes after them.", "structure": {"cell": {"a": 4.321, "b": 9.102, "c": 11.715, "alpha": 101.72, "beta": 96.02, "gamma": 92.89}, "sites": [["C", "2i", 0.1416, 0.4694, 0.3116], ["C", "2i", 0.1775, 0.2923, 0.6795], ["C", "2i", 0.2125, 0.3624, 0.7952], ["S", "2i", 0.0265, 0.528, 0.8289], ["S", "2i", 0.0526, 0.6219, 0.4148], ["S", "2i", 0.108, 0.9545, 0.663], ["S", "2i", 0.1829, 0.1204, 0.9366], ["S", "2i", 0.3366, 0.9405, 0.8245], ["S", "2i", 0.3532, 0.13, 0.6163], ["S", "2i", 0.3628, 0.338, 0.3442], ["S", "2i", 0.4363, 0.3062, 0.9108]], "relaxed_in": "r²SCAN+rVV10", "starting_structure": "a measured one from the Crystallography Open Database"}, "values": {"sites": {"C1": {"Vzz_1e21_V_per_m2": -1.89, "asymmetry": 0.48}, "C2": {"Vzz_1e21_V_per_m2": 1.09, "asymmetry": 0.95}, "C3": {"Vzz_1e21_V_per_m2": 1.24, "asymmetry": 0.7}, "S1": {"Vzz_1e21_V_per_m2": 17.7, "asymmetry": 0.63, "Vzz_axis": "at 41° to its shortest bond (to C)", "isotope": "33S", "quadrupole_coupling_size_MHz": 29.7, "highest_NQR_line_MHz": 15.8}, "S2": {"Vzz_1e21_V_per_m2": 17.4, "asymmetry": 0.56, "Vzz_axis": "at 41° to its shortest bond (to C)", "isotope": "33S", "quadrupole_coupling_size_MHz": 29.2, "highest_NQR_line_MHz": 15.3}, "S3": {"Vzz_1e21_V_per_m2": -29.0, "asymmetry": 0.43, "Vzz_axis": "at 88° to its shortest bond (to S)", "isotope": "33S", "quadrupole_coupling_size_MHz": 48.6, "highest_NQR_line_MHz": 25.1}, "S4": {"Vzz_1e21_V_per_m2": -28.0, "asymmetry": 0.48, "Vzz_axis": "at 88° to its shortest bond (to S)", "isotope": "33S", "quadrupole_coupling_size_MHz": 46.9, "highest_NQR_line_MHz": 24.4}, "S5": {"Vzz_1e21_V_per_m2": -27.8, "asymmetry": 0.46, "Vzz_axis": "at 89° to its shortest bond (to S)", "isotope": "33S", "quadrupole_coupling_size_MHz": 46.7, "highest_NQR_line_MHz": 24.2}, "S6": {"Vzz_1e21_V_per_m2": -26.3, "asymmetry": 0.62, "Vzz_axis": "at 89° to its shortest bond (to C)", "isotope": "33S", "quadrupole_coupling_size_MHz": 44.2, "highest_NQR_line_MHz": 23.5}, "S7": {"Vzz_1e21_V_per_m2": -18.6, "asymmetry": 0.86, "Vzz_axis": "at 90° to its shortest bond (to C)", "isotope": "33S", "quadrupole_coupling_size_MHz": 31.2, "highest_NQR_line_MHz": 17.4}, "S8": {"Vzz_1e21_V_per_m2": -26.9, "asymmetry": 0.62, "Vzz_axis": "at 89° to its shortest bond (to C)", "isotope": "33S", "quadrupole_coupling_size_MHz": 45.1, "highest_NQR_line_MHz": 23.9}}}, "ground_state": {"method": "r²SCAN+rVV10", "program": "dft", "energy_above_hull_meV_per_atom": 226, "magnetic_order": "none"}, "notes_on_the_results": {"notes": ["By Löwdin's projections, S3's p orbital along the axis of Vzz holds 1.85 electrons, and the two across it 1.11 each on average; S4's p orbital along the axis of Vzz holds 1.85 electrons, and the two across it 1.13 each on average; S5's p orbital along the axis of Vzz holds 1.84 electrons, and the two across it 1.12 each on average. These counts move charge from anions to cations, so they compare only between sites with like neighbours, and to about 0.03 electron. In our tests such counts followed large changes of a gradient, but not always those of about 10%.", "Where the asymmetry is near 1, Vzz's sign and axis say little.", "The remaining notes are on the crystal's structure and ground state.", "In our tests on crystals of molecules, so narrow a gap in r²SCAN+rVV10 was typically 25 to 40% narrower than HSE06's, which may itself be too narrow."]}, "run_times": {"this_property": ["r²SCAN+rVV10 single point with electric field gradients (22 atoms, 96 k-points): 31 s on 16 vCPUs (Intel Xeon).", "r²SCAN+rVV10 single point (22 atoms, 96 k-points): 28 s on 16 vCPUs (Intel Xeon).", "Together these used 16 vCPU-minutes."]}}